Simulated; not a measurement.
{"formula": "Nb2IrB2", "space_group": "P4/mbm", "property": "electric field gradients and quadrupole couplings", "method": {"name": "r²SCAN", "program": "dft", "known_error": "These runs use's own PAW data, which differ from the ground state's."}, "notes": ["The gradients are for atoms at rest. Vzz is the tensor's principal value of largest size. A coupling is the size of eQVzz/h, for the isotope's tabulated quadrupole moment Q (Stone, IAEA, INDC(NDS)-0833, 2021).", "Spin–orbit coupling is left out, which can move the gradients at and beside Ir. In our tests it moved some heavy elements' by next to nothing, and Bi's in Bi₂Se₃ by over half."], "caution": "Some of these results are doubtful; see the notes after them.", "values": {"sites": {"Nb": {"Vzz_1e21_V_per_m2": 4.03, "asymmetry": 0.3, "isotope": "93Nb", "quadrupole_coupling_size_MHz": 31.2, "highest_NQR_line_MHz": 5.16}, "Ir": {"Vzz_1e21_V_per_m2": -5.84, "asymmetry": 0.0, "Vzz_axis": "along c", "isotope": "191Ir", "quadrupole_coupling_size_MHz": 115, "highest_NQR_line_MHz": 57.7}, "B": {"Vzz_1e21_V_per_m2": -0.05, "asymmetry": 0.35, "isotope": "11B", "quadrupole_coupling_size_MHz": 0.045, "highest_NQR_line_MHz": 0.023}}}, "structure": {"cell": {"a": 5.725, "c": 3.663}, "sites": [["Nb", "4g", 0.174, 0.674, 0], ["Ir", "2b", 0, 0, 0.5], ["B", "4h", 0.3846, 0.8846, 0.5]], "relaxed_in": "r²SCAN", "starting_structure": "a calculated one from the Alexandria database"}, "ground_state": {"method": "r²SCAN", "program": "dft", "energy_above_hull_meV_per_atom": 59, "magnetic_order": "none"}, "notes_on_the_results": {"notes": ["By Löwdin's projections in the DFT code, Ir's d orbitals hold 7.72 electrons, and dxy + dx²−y² − (dxz + dyz)/2 − dz² is −0.25, with z along the axis of Vzz. These counts move charge from anions to cations, so they compare only between sites with like neighbours, and to about 0.03 electron. A positive imbalance makes Vzz more positive, but uneven p orbitals, which aren't counted, often outweigh it.", "The gradient at Ir is less sure than the known error says.", "At Nb and B, a coarser mesh of k-points may change the gradient by up to a quarter, or by 0.04 × 10²¹ V/m² where it is small."]}, "run_times": {"this_property": ["r²SCAN single point with electric field gradients (10 atoms, 3,136 k-points): 95 s on 4 vCPUs (Intel Xeon).", "r²SCAN single point with electric field gradients on a coarser k-mesh as a check (10 atoms, 1,536 k-points): 16 s on 4 vCPUs (Intel Xeon).", "r²SCAN single point (10 atoms, 720 k-points): 30 s on 4 vCPUs (Intel Xeon).", "Together these used 9.4 vCPU-minutes."]}}